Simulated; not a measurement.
{"formula": "Ge4SeS3", "space_group": "P-1", "property": "a dopant's or impurity's charge states, levels and formation energy", "of": {"defect": "P on S's site", "site": ["S", "2i", 0.2077, 0.6946, 0.1495]}, "series": ["Guests on S's site in Ge4SeS3 (P-1)", "P on S's site in different crystals"], "results": {"r²SCAN+rVV10": {"method": {"name": "r²SCAN+rVV10 supercell at one k-point, searched from several starting structures in PBEsol, corrected for its size, and set against HSE06's band edges, with the energies of the states that are stable or nearly so from a larger supercell of 144 atoms at four k-points", "program": "VASP 6.6.1 for the supercells and the alignment of the band edges, and our DFT code for the host's permittivities, gap in HSE06 and competing phases, with our own scripts for the search, the relaxations and the size correction", "known_error": "As it's run here, 23 levels of single acceptors were 0.20 eV from measured ones on average, or 48% of their mean depth, and mostly too deep. It gave no value for 1 more, which may be the harder ones. The tests of the method as it's run here weren't blind: the calculation, and our rules for which values count, were refined after results on those cases had been seen, though nothing was fitted to them. With earlier builds and no larger supercell, a blind test missed our pass mark on 15 acceptors, whose depths were 0.20 eV from measured ones on average (75% of the mean depth), and mostly too large. Formation energies were checked only for 8 interstitial 3d metals in Si, and were 0.43 eV (16%) from measured ones on average, and mostly too low.", "formation_energies": "They are VASP's, all raised by 0.03 eV, which is our DFT code's difference from it on single points at a charge of −1, each with its own elements. That is because VASP's PAW files here are lighter."}, "values": {"host_band_gap_in_HSE06_eV": 1.62, "stable_charges": [0, -1], "transition_levels": [{"charges": "0/-1", "above_valence_band_eV": 0.07, "below_conduction_band_eV": 1.55, "kind": "probably a shallow acceptor"}], "formation_energy_with_fermi_level_at_valence_band_top_eV": {"+1": 1.18, "0": 1.12, "-1": 1.19}, "formation_energy_with_fermi_level_in_mid_gap_eV": 0.38, "growth_for_these_energies": {"favours_the_defect": "most", "chemical_potentials_from_elements_at_0_K_eV": {"P": -0.09, "S": -0.6}, "in_equilibrium_with": ["the phases into which the crystal would decompose, in its place", "solid GePS (structure by analogy)", "solid GeS₂ from the Materials Project"]}, "unpaired_electrons": {"0": 1, "-1": 0}}, "bader_charges": {"method": "Bader's partition of r²SCAN+rVV10's density in our DFT code, on VASP's structures and spins, in units of e. They are usually much smaller than formal charges.", "by_the_cell's_charge": {"0": {"guest": -0.74, "atom_that_it_replaces": -0.86, "nearest_neighbours": [{"element": "Ge", "count": 4, "mean_charge": 0.73, "in_the_perfect_crystal": 0.82}]}, "−1": {"guest": -0.81, "atom_that_it_replaces": -0.86, "nearest_neighbours": [{"element": "Ge", "count": 4, "mean_charge": 0.71, "in_the_perfect_crystal": 0.82}]}}}, "second_code": {"method": "Our DFT code repeated the stable states in r²SCAN+rVV10 as single points on VASP's structures and spins, with its own PAW files and its own energies of the elements. It then searched each for a lower electronic state, with the spin free and the atoms held. The structures, the band edges, any change in a larger supercell and any hydrogen-like estimate are taken from the first calculation, so those aren't checked.", "levels_above_valence_band": {"(0/−1)": {"VASP_eV": 0.07, "dft_eV": 0.07, "difference_as_percent_of_the_gap": 0.4}}, "formation_energy_from_the_elements_in_mid_gap": {"VASP_eV": 0.86, "dft_eV": 0.89, "difference_as_percent": 3.0}, "search_by_charge": {"0": "It found no state more than 0.05 eV lower.", "−1": "It found no state more than 0.05 eV lower."}}}, "HSE06": {"method": {"name": "HSE06 supercell at one k-point, with the atoms relaxed from where r²SCAN+rVV10 left them after a search in PBEsol, and corrected for its size, with r²SCAN+rVV10's changes of energy in a larger supercell of 144 atoms at four k-points", "program": "Our DFT code, after the semilocal runs in VASP 6.6.1, with our own scripts for the search, the relaxations and the size correction", "known_error": "As it's run here, 22 levels of single acceptors were 0.12 eV from measured ones on average, or 29% of their mean depth. It gave no value for 2 more, which may be the harder ones. The tests of the method as it's run here weren't blind: the calculation, and our rules for which values count, were refined after results on those cases had been seen, though nothing was fitted to them."}, "values": {"host_band_gap_eV": 1.64, "stable_charges": [1, 0, -1], "transition_levels": [{"charges": "+1/0", "above_valence_band_eV": 0.01, "below_conduction_band_eV": 1.63, "doubt": "One of its states may have a widely spread carrier, so it is less sure"}, {"charges": "0/-1", "above_valence_band_eV": 0.17, "below_conduction_band_eV": 1.47, "doubt": "Its hole may be widely spread, which in so small a cell makes it too deep"}]}}, "DD-RSH-CAM": {"method": {"name": "DD-RSH-CAM supercell at one k-point, with the atoms relaxed from where r²SCAN+rVV10 left them after a search in PBEsol, and corrected for its size, with r²SCAN+rVV10's changes of energy in a larger supercell of 144 atoms at four k-points", "program": "Our DFT code, after the semilocal runs in VASP 6.6.1, with our own scripts for the search, the relaxations and the size correction", "known_error": "As it's run here, 20 levels of single acceptors were 0.53 eV from measured ones on average, or 122% of their mean depth, and mostly too deep. We count that as a miss. It gave no value for 4 more, which may be the harder ones. The tests of the method as it's run here weren't blind: the calculation, and our rules for which values count, were refined after results on those cases had been seen, though nothing was fitted to them."}, "values": {"host_band_gap_eV": 1.57, "stable_charges": [0, -1], "transition_levels": [{"charges": "0/-1", "above_valence_band_eV": 0.23, "below_conduction_band_eV": 1.35, "doubt": "Its hole may be widely spread, which in so small a cell makes it too deep"}]}}}, "agreement": "The functionals r²SCAN+rVV10, HSE06 and DD-RSH-CAM agree that this defect can turn negative (an acceptor level), but not on whether it can also turn positive (a donor level): in r²SCAN+rVV10 and DD-RSH-CAM it is stable at a charge of 0 and −1; in HSE06 at +1, 0 and −1. A level counts here however deep it is, and needn't dope the crystal. The one level that can be compared is (0/−1): r²SCAN+rVV10, HSE06 and DD-RSH-CAM put it 4%, 10% and 15% of the way up their gaps, and differ by 11% of the gap. These results aren't independent: the hybrids start from r²SCAN+rVV10's structures and spins, or from each other's, and try no other charge, and r²SCAN+rVV10 takes HSE06's band edges.", "formation_energy_from_the_elements_in_mid_gap": {"about": "The guest comes from its element at 0 K, and any atom that it replaces returns to its own, so no compound limits their chemical potentials. The Fermi level is in the middle of HSE06's gap, and each method has its own lowest charge there. The elements have r²SCAN's structures and magnetic orders in each method, but for weak moments and moves worth under 0.05 eV, and any change that r²SCAN found in a larger supercell is added in each. Unless it's noted otherwise, the r²SCAN and rev-vdW-DF2 values are VASP's, shifted by our DFT code's difference from it on single points in r²SCAN. The HSE06 value comes from the same code and supercells as its levels, with no dispersion forces. The rev-vdW-DF2 value comes from single points in VASP on r²SCAN's structures and spins, at each charge within 0.5 eV of the lowest in r²SCAN. HSE06's and rev-vdW-DF2's formation energies haven't been checked against measurements.", "r²SCAN+rVV10": {"program": "VASP, shifted towards our DFT code", "charge": -1, "energy_eV": 0.89}, "HSE06": {"program": "our DFT code", "charge": -1, "energy_eV": 0.86, "by_charge_with_fermi_level_at_valence_band_top_eV": {"+1": 1.51, "0": 1.51, "−1": 1.68}}, "rev-vdW-DF2": {"program": "VASP, shifted towards our DFT code", "charge": -1, "energy_eV": 0.94}, "agreement": {"on_the_sign": "they agree", "spread_eV": 0.08, "spread_as_percent_of_the_mean_size": 9}}, "explaining_quantities": {"about": "These are for the first supercell, and the charges that came out stable, except those whose energy is only an estimate. Each functional relaxes from the last one's structure, and stops once it's predicted to gain under 8 meV more (16 in r²SCAN, after its first step), so distances may be a few hundredths of an Å off its own minimum, or still the last one's. One k-point can split bonds that should be equal, by as much as 6% for a soft centre in a narrow gap, and so a splitting of that size doesn't show a real distortion. A guest's move off its site may be false too. Orbitals are Kohn–Sham ones at the supercell's one k-point, which misses the band edges, and count from that functional's own valence-band top with no correction for the cell's charge, so they aren't transition levels. The nearest atoms needn't all be bonded.", "host_band_edges_on_r²SCAN+rVV10's_structure_with_the_mean_potentials_aligned": {"r²SCAN+rVV10": {"valence_band_top_eV": 0.0, "conduction_band_bottom_eV": 1.24}, "HSE06": {"valence_band_top_eV": -0.19, "conduction_band_bottom_eV": 1.43}}, "host_static_permittivity_in_r²SCAN_principal_values": [16.8, 17.2, 20.9], "r²SCAN+rVV10": {"moments_and_shares": "within VASP's atomic spheres", "nearest_atoms_of_the_replaced_atom_Å": {"Ge": [2.44, 2.44, 2.44]}, "by_charge": {"0": {"nearest_atoms_Å": {"Ge": [2.41, 2.42, 2.45, 2.64]}, "guest_off_its_site_Å": 0.14, "largest_move_of_a_host_atom_Å": 0.55, "the_cell's_moment_μB": 1, "moment_on_the_guest_μB": 0.06, "highest_filled_orbital": {"eV": -0.11, "percent_on_the_guest": 5}, "lowest_empty_orbital": {"eV": 0.02, "percent_on_the_guest": 6}}, "-1": {"nearest_atoms_Å": {"Ge": [2.43, 2.43, 2.44, 2.61]}, "guest_off_its_site_Å": 0.14, "largest_move_of_a_host_atom_Å": 0.55, "the_cell's_moment_μB": 0, "highest_filled_orbital": {"eV": -0.11, "percent_on_the_guest": 6}, "lowest_empty_orbital": {"eV": 1.35, "percent_on_the_guest": 0}}}}, "HSE06": {"moments_and_shares": "Hirshfeld's and Voronoi's, in our DFT code", "nearest_atoms_of_the_replaced_atom_Å": {"Ge": [2.43, 2.44, 2.44]}, "by_charge": {"+1": {"nearest_atoms_Å": {"Se": [2.32], "Ge": [2.45, 2.49, 2.5]}, "guest_off_its_site_Å": 0.68, "largest_move_of_a_host_atom_Å": 0.67, "the_cell's_moment_μB": 0, "highest_filled_orbital": {"eV": -0.13, "percent_on_the_guest": 7}, "lowest_empty_orbital": {"eV": 1.49, "percent_on_the_guest": 11}}, "0": {"nearest_atoms_Å": {"Ge": [2.41, 2.43, 2.46, 2.62]}, "guest_off_its_site_Å": 0.15, "largest_move_of_a_host_atom_Å": 0.55, "the_cell's_moment_μB": 1, "moment_on_the_guest_μB": 0.1, "highest_filled_orbital": {"eV": -0.11, "percent_on_the_guest": 6}, "lowest_empty_orbital": {"eV": 0.25, "percent_on_the_guest": 9}}, "-1": {"nearest_atoms_Å": {"Ge": [2.43, 2.43, 2.44, 2.6]}, "guest_off_its_site_Å": 0.15, "largest_move_of_a_host_atom_Å": 0.56, "the_cell's_moment_μB": 0, "highest_filled_orbital": {"eV": -0.12, "percent_on_the_guest": 8}, "lowest_empty_orbital": {"eV": 1.75, "percent_on_the_guest": 1}}}}, "DD-RSH-CAM": {"moments_and_shares": "Hirshfeld's and Voronoi's, in our DFT code", "nearest_atoms_of_the_replaced_atom_Å": {"Ge": [2.44, 2.44, 2.44]}, "by_charge": {"0": {"nearest_atoms_Å": {"Ge": [2.42, 2.44, 2.47, 2.62]}, "guest_off_its_site_Å": 0.15, "largest_move_of_a_host_atom_Å": 0.55, "the_cell's_moment_μB": 1, "moment_on_the_guest_μB": 0.09, "highest_filled_orbital": {"eV": -0.1, "percent_on_the_guest": 6}, "lowest_empty_orbital": {"eV": 0.36, "percent_on_the_guest": 9}}, "-1": {"nearest_atoms_Å": {"Ge": [2.44, 2.44, 2.45, 2.6]}, "guest_off_its_site_Å": 0.15, "largest_move_of_a_host_atom_Å": 0.55, "the_cell's_moment_μB": 0, "highest_filled_orbital": {"eV": -0.11, "percent_on_the_guest": 8}, "lowest_empty_orbital": {"eV": 1.7, "percent_on_the_guest": 1}}}}}, "structure": {"host": {"relaxed_in": "r²SCAN+rVV10", "relaxed_by": "our DFT code", "cell": {"a": 5.773, "b": 5.773, "c": 11.269, "alpha": 101.96, "beta": 101.63, "gamma": 101.46}, "sites": [["Ge", "2i", 0.1141, 0.2519, 0.1172], ["Ge", "2i", 0.2436, 0.6238, 0.6297], ["Ge", "2i", 0.2426, 0.8629, 0.371], ["Ge", "2i", 0.3783, 0.2491, 0.8775], ["Se", "2i", 0.299, 0.2985, 0.3499], ["S", "2i", 0.1939, 0.2135, 0.657], ["S", "2i", 0.2077, 0.6946, 0.1495], ["S", "2i", 0.2966, 0.8087, 0.8512]], "starting_structure": "an ordered model of a disordered alloy, made by putting other elements into a structure from the Materials Project or the Crystallography Open Database and relaxing it with the learned potential PET-OMat"}, "defect_in_r²SCAN+rVV10": {"supercell_vectors_Å": [[2.353, -11.303, 0.0], [-11.546, -0.059, -0.001], [-3.515, 2.827, -10.665]], "the_16_nearest_atoms_from_the_guest_by_charge_Å": {"0": [["Ge", 2.36, 0.46, -0.2], ["Ge", 0.08, -2.41, -0.25], ["Ge", -0.44, 0.33, 2.39], ["Ge", -1.12, 0.94, -2.2], ["Ge", -3.38, 0.38, -0.14], ["Ge", -1.11, 3.24, -0.18], ["S", -1.22, -1.39, -3.02], ["S", 1.11, 1.57, -2.99], ["S", -2.82, -0.04, 2.19], ["Se", 0.58, -2.78, 2.25], ["S", 2.94, 0.02, 2.14], ["S", 2.28, 2.85, 0.13], ["S", -2.29, -2.86, 0.12], ["Se", -0.61, 2.86, 2.29], ["Ge", 2.16, -1.69, -2.74], ["Ge", -2.67, -2.44, 2.48]], "-1": [["Ge", 0.07, -2.41, -0.27], ["Ge", -0.42, 0.31, 2.38], ["Ge", 2.39, 0.4, -0.21], ["Ge", -1.05, 0.93, -2.21], ["Ge", -3.32, 0.33, -0.1], ["Ge", -1.03, 3.2, -0.15], ["S", -1.17, -1.42, -3.01], ["S", 1.22, 1.53, -2.98], ["S", -2.83, -0.04, 2.23], ["Se", 0.56, -2.8, 2.24], ["S", 2.95, 0.03, 2.17], ["S", 2.32, 2.85, 0.12], ["S", -2.31, -2.87, 0.13], ["Se", -0.56, 2.85, 2.32], ["Ge", 2.19, -1.7, -2.75], ["S", -3.4, 2.76, 0.15]]}}}, "notes": {"on all the methods": ["Charges from +3 to −1 were calculated, in a supercell of 64 atoms whose images lie 11.5 Å apart. There, at one mean-value k-point, away from Γ, VASP relaxed 125 defect structures with PBEsol, and then, with r²SCAN+rVV10, the best at each charge that the defect held. A relaxation stops, often at its first step in the second functional, once it is predicted to gain under 4 meV more in the first or 8 meV in the second (16 after its first step), and that gain is counted. One that runs out of steps may have up to 50 meV left. The size correction (after Kumagai and Oba) uses a static permittivity of 17 to 21 by axis. Of the structures in PBEsol, 32 began from random distortions on the reported site, at charges of +2, +1, 0 and −1, and ten of these came to no usable end. Where PBEsol left other forms near the best there, the lowest few were relaxed in r²SCAN+rVV10 too. Last, six in PBEsol began from the best structure of a nearby charge. That stage found no clearly lower state that is counted. Each of three sites of S had its own search through the charges. The numbers here are for the site S2, on which the defect costs least in r²SCAN+rVV10, to within 0.05 eV, at a charge of −1.", "The levels on the other sites are only for information, and are from r²SCAN+rVV10's energies in the first supercell, counted from HSE06's valence-band top. On S3 it costs 0.08 eV more in mid-gap, and has (+1/−1) at 0.08 eV. On S1 it costs 0.13 eV more in mid-gap, and has (+1/0) at 0.04 eV; (0/−1) at 0.08 eV.", "Only the nearest neighbours are listed, so longer bonds may be left out.", "An element's sites are numbered in the order in which the structure lists them.", "Every value leaves out spin–orbit coupling, which in r²SCAN+rVV10 hardly changes the host's gap.", "The host was relaxed with its symmetry kept. On a coarser k-mesh that both codes took, VASP's gap with the supercell's PAW files differs from our DFT code's in HSE06 by +0.005 eV (+0.3%), and in DD-RSH-CAM by +0.045 eV (+2.9%). The conduction-band bottom is set by our DFT code's gap, so depths below it from VASP's cells would change by as much against VASP's own.", "DD-RSH-CAM's share of exact exchange comes from the electronic permittivity in r²SCAN, and wasn't made self-consistent. Fitted to the screening in the random-phase approximation on r²SCAN's bands, its inverse range is 1.26 Å⁻¹.", "The search can still miss a lower structure. In 91 settled defects of a random sample, twelve further random starting structures at each charge that they held lowered the least energy at some Fermi level by over 0.1 eV in 11, in r²SCAN's first supercell. The median of those falls was 0.4 eV (17% of the gap), and the largest 1.9 eV. Counting unstable charges too, 27 of 424 states fell by over 0.1 eV. This record's values include no such further random structures.", "To scale any error here, 0.1 eV is 6.2% of this crystal's gap in HSE06. The tests and other runs of ours that the methods' notes cite mostly used earlier builds of the programs."], "on r²SCAN+rVV10": ["Aligned by the mean electrostatic potential, HSE06's valence-band top lies 0.19 eV below r²SCAN+rVV10's, and its conduction-band bottom 0.19 eV above r²SCAN+rVV10's, whose gap is 1.24 eV with the supercell's settings. Unless it is said below, a deep level stays put while those edges move, so its depth changes by that edge's shift.", "With r²SCAN+rVV10, VASP also relaxed the states that are stable or nearly so in a larger supercell, of 144 atoms whose images lie 15.3 Å apart, and corrected them likewise. That changed their energies by −0.03 eV at +2, 0.00 eV at +1, −0.05 eV at 0 and −0.01 eV at −1. In that cell they and the perfect crystal were last relaxed with four k-points in place of one, which by itself changed their energies by up to 0.01 eV, except that a state with a trapped or a widely spread carrier kept one, and takes that change from a state without it. The results include those changes, while the structures are the first cell's. Any other charge takes the change of the nearest one that was repeated. Counting from the valence-band top, the first cell alone gave (0/−1) shallow, about 0.043 eV from the valence-band top by a hydrogen-like model.", "No positive state was found to be stable in the gap (though the crossing (+1/0) lies only 0.06 eV inside the valence band). At a charge of 0 the hole has a wide orbital made of the band's own states, so that hole's energy is counted from the valence-band top, and moves with it from r²SCAN to HSE06.", "At a charge of −1, it has 4 Ge at 2.43 to 2.61 Å, where S had 3 Ge at 2.44 Å. At a charge of 0, with one unpaired electron, it has 4 Ge at 2.41 to 2.64 Å, where S had 3 Ge at 2.44 Å.", "At a charge of +1 it or the atoms near it can rearrange, but the best such structure that was found misses being stable by 0.06 eV where it comes nearest: it has 1 Se at 2.34 Å and 3 Ge at 2.44 to 2.51 Å, where S had 3 Ge at 2.44 Å, and lies 0.7 Å off the site.", "These energies put the crystal 27 meV per atom above its competing phases of other formulas, which is within the functional's error, so it is taken as level with them, which narrows the chemical potentials' range or fixes them.", "With the Fermi level at the valence-band top, the formation energy is 1.72 eV at a charge of +3 and 1.36 eV at +2. By these runs those charges are never stable, and in a larger cell the defect may not keep them.", "With the Fermi level less than 0.43 eV below the conduction-band bottom its energy is below zero, so it would form until it had pushed the Fermi level back.", "The level (0/−1) is probably shallow, since nearly all of its depth is the correction for the cell's size.", "The chemical potentials rest on energies at 0 K in r²SCAN+rVV10, by our DFT code, of the elements, the host and any competing phases, each relaxed within its symmetry and searched for lower magnetic states in small cells. Those phases were picked from lists of known and predicted crystals by earlier calculations and learned potentials' estimates, so one may have been missed. Unmeasured cells that seem to be only the host with a little of the guest weren't counted.", "The formation energy depends only on the difference between the two chemical potentials, and other pairs may give the same.", "The potentials depend on a compound of which our lists have no measured structure. If it isn't really so stable, the defect would usually cost less."], "on HSE06": ["Our DFT code then relaxed the perfect cell and five of the defect's structures in HSE06, on the same lattice but without dispersion forces. The perfect cell's atoms moved by up to 0.02 Å, which gained 0.02 eV, and the defect's structures were given the same moves beforehand. The valence-band top and the gap of 1.64 eV are HSE06's by our DFT code for the crystal's own cell, whose atoms were relaxed likewise, but on a k-mesh and with its symmetry kept. That widened the gap by 0.02 eV.", "A carrier is widely spread in the hybrid. In so small a cell such a hole's exchange with itself and the size correction tend to make its level too deep, and it may really be shallow.", "At each structure's end our DFT code searched for a lower electronic state, with the net spin free. The atoms were held in that search, so it can miss a state that is lower only once they have moved. For the states that count it found none more than 0.03 eV lower.", "With r²SCAN+rVV10, VASP also relaxed the states that are stable or nearly so in a larger supercell, of 144 atoms whose images lie 15.3 Å apart, and corrected them likewise. That changed their energies by −0.03 eV at +2, 0.00 eV at +1, −0.05 eV at 0 and −0.01 eV at −1. In that cell they and the perfect crystal were last relaxed with four k-points in place of one, which by itself changed their energies by up to 0.01 eV, except that a state with a trapped or a widely spread carrier kept one, and takes that change from a state without it. HSE06 wasn't run in that cell, and its energies at those charges are given the same changes. Any other charge takes the change of the nearest one that was repeated.", "As the Fermi level rises through the gap, the defect's charge goes from +1 to 0, then −1. (+1/0) lies 0.01 eV above the valence-band top and 1.63 eV below the conduction-band bottom. (0/−1) lies 0.17 eV above the valence-band top and 1.47 eV below the conduction-band bottom.", "Counting from the valence-band top, the study from r²SCAN+rVV10's energies, in HSE06's gap of 1.62 eV on r²SCAN's structure, has (0/−1) at 0.07 eV.", "At a charge of −1, it has 4 Ge at 2.43 to 2.60 Å, where S had 3 Ge at 2.43 Å. At a charge of 0, with one unpaired electron and 47% of the atoms' spin on two Ge, one P, two Se and two S, it has 4 Ge at 2.41 to 2.62 Å, where S had 3 Ge at 2.43 Å. At a charge of +1, it has 1 Se at 2.32 Å and 3 Ge at 2.45 to 2.50 Å, where S had 3 Ge at 2.43 Å, and lies 0.7 Å off the site.", "The defect's own relaxation in HSE06 gained 0.06 eV at +3, 0.03 eV at +2, 0.02 eV at +1, 0.01 eV at 0 and 0.01 eV at −1. At a charge of 0 a carrier has a wide orbital, which in so small a cell gains up to 0.09 eV too much by exchange with itself, so it may be bound that much less.", "The following capture's numbers are only for information, and aren't settled, since a carrier has a wide orbital, which so small a cell confines. At a charge of 0 the defect can capture an electron from the conduction-band bottom, which frees 1.47 eV. The atoms then move, by 2.7 amu^½ Å in mass-weighted distance, and give 0.16 eV to phonons, so the emission peaks at 1.31 eV. Of that relaxation, 0.06 eV is the correction for the cell's size, mostly for the ions' polarisation beyond it. The motion and its forces are only those within the cell. By the forces that set off that motion, the phonons' mean energy is 24 meV, and so the Huang–Rhys factor is 6.8. That makes the band 0.15 eV wide at half its height in the cold, and 0.22 eV at 300 K. The two states' parabolas cross 2.7 eV up, which is the classical barrier to capture without light. Any error in HSE06's gap passes into these energies.", "The charge 0 is stable by only 0.08 eV, which is within this method's error, so it may not be stable at all. The level (+1/0) lies so near the valence-band top that the charge +1 may not be stable."], "on DD-RSH-CAM": ["Our DFT code then relaxed the perfect cell and five of the defect's structures in DD-RSH-CAM, on the same lattice but without dispersion forces. The perfect cell's atoms moved by up to 0.01 Å, which gained 0.01 eV, and the defect's structures were given the same moves beforehand. The valence-band top and the gap of 1.57 eV are DD-RSH-CAM's by our DFT code for the crystal's own cell, whose atoms were relaxed likewise, but on a k-mesh and with its symmetry kept. That widened the gap by 0.01 eV. DD-RSH-CAM's share of exact exchange falls from 100% at short range to 9% at long range, which is the inverse of the crystal's electronic permittivity, and is half way between at 0.4 Å.", "A carrier is widely spread in the hybrid. In so small a cell such a hole's exchange with itself and the size correction tend to make its level too deep, and it may really be shallow.", "At each structure's end our DFT code searched for a lower electronic state, with the net spin free. The atoms were held in that search, so it can miss a state that is lower only once they have moved. For the states that count it found none more than 0.03 eV lower.", "With r²SCAN+rVV10, VASP also relaxed the states that are stable or nearly so in a larger supercell, of 144 atoms whose images lie 15.3 Å apart, and corrected them likewise. That changed their energies by −0.03 eV at +2, 0.00 eV at +1, −0.05 eV at 0 and −0.01 eV at −1. In that cell they and the perfect crystal were last relaxed with four k-points in place of one, which by itself changed their energies by up to 0.01 eV, except that a state with a trapped or a widely spread carrier kept one, and takes that change from a state without it. DD-RSH-CAM wasn't run in that cell, and its energies at those charges are given the same changes. Any other charge takes the change of the nearest one that was repeated.", "As the Fermi level rises through the gap, the defect's charge goes from 0 to −1. (0/−1) lies 0.23 eV above the valence-band top and 1.35 eV below the conduction-band bottom. No positive state was found to be stable in the gap (though the crossing (+1/0) lies only 0.04 eV inside the valence band).", "Counting from the valence-band top, the study from r²SCAN+rVV10's energies, in HSE06's gap of 1.6 eV, has (0/−1) at 0.07 eV. That puts (0/−1) 1.55 eV below HSE06's conduction-band bottom.", "At a charge of −1, it has 4 Ge at 2.44 to 2.60 Å, where S had 3 Ge at 2.43 Å. At a charge of 0, with one unpaired electron and 46% of the atoms' spin on two Ge, one P, two Se and two S, it has 4 Ge at 2.42 to 2.62 Å, where S had 3 Ge at 2.43 Å.", "At a charge of +1 it can rearrange, but the best such structure that was found misses being stable by 0.04 eV where it comes nearest: it has 1 Se at 2.33 Å and 3 Ge at 2.45 to 2.51 Å, where S had 3 Ge at 2.43 Å, and lies 0.7 Å off the site.", "The defect's own relaxation in DD-RSH-CAM gained 0.03 eV at +3, 0.02 eV at +2, 0.02 eV at +1, 0.01 eV at 0 and 0.01 eV at −1. At a charge of 0 a carrier has a wide orbital, which in so small a cell gains up to 0.15 eV too much by exchange with itself, so it may be bound that much less.", "The following capture's numbers are only for information, and aren't settled, since a carrier has a wide orbital, which so small a cell confines. At a charge of 0 the defect can capture an electron from the conduction-band bottom, which frees 1.35 eV. The atoms then move, by 2.7 amu^½ Å in mass-weighted distance, and give 0.15 eV to phonons, so the emission peaks at 1.19 eV. Of that relaxation, 0.06 eV is the correction for the cell's size, mostly for the ions' polarisation beyond it. The motion and its forces are only those within the cell. By the forces that set off that motion, the phonons' mean energy is 23 meV, and so the Huang–Rhys factor is 6.7. That makes the band 0.14 eV wide at half its height in the cold, and 0.22 eV at 300 K. The two states' parabolas cross 2.3 eV up, which is the classical barrier to capture without light. Any error in DD-RSH-CAM's gap passes into these energies."]}, "run_times": ["HSE06 single point, with a search for lower states, in our DFT code, 2 runs (64 atoms): 167 to 176 s each on 8 vCPUs (AMD EPYC, Intel Xeon).", "HSE06 relaxation, with a search for lower states, in our DFT code, 6 runs (64 atoms): 109 to 1,267 s each on 8 vCPUs (AMD EPYC, Intel Xeon).", "HSE06 band edges of the host in our DFT code, 2 runs (16 atoms): 18 to 26 s each on 16 vCPUs (AMD EPYC).", "HSE06 relaxation of the host's own cell in our DFT code (16 atoms): 64 s on 8 vCPUs (Intel Xeon).", "DD-RSH-CAM single point, with a search for lower states, in our DFT code, 2 runs (64 atoms): 337 to 373 s each on 8 vCPUs (AMD EPYC, Intel Xeon).", "DD-RSH-CAM relaxation, with a search for lower states, in our DFT code, 6 runs (64 atoms): 144 to 2,041 s each on 8 vCPUs (AMD EPYC, Intel Xeon).", "DD-RSH-CAM band edges of the host in our DFT code, 2 runs (16 atoms): 22 to 32 s each on 16 vCPUs (AMD EPYC).", "DD-RSH-CAM relaxation of the host's own cell in our DFT code (16 atoms): 215 s on 8 vCPUs (Intel Xeon).", "HSE06 single point of a reference in our DFT code, 2 runs (4 to 32 atoms): 9 to 44 s each on 8 vCPUs (AMD EPYC).", "r²SCAN+rVV10 single point, with a search for lower states, in our DFT code, 3 runs (64 atoms): 81 to 108 s each on 8 vCPUs (AMD EPYC, Intel Xeon).", "r²SCAN+rVV10 single point of a reference in our DFT code, 2 runs (4 to 32 atoms): 9 to 10 s each on 8 vCPUs (Intel Xeon)."]}